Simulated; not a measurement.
{"formula": "CoRh6Zn", "space_group": "C2/m", "property": "magnetic moments under pressure", "method": {"name": "r²SCAN, from cells of slightly less and more volume with the shape and atoms relaxed, at 0 K", "program": "dft", "known_error": "In our tests of r²SCAN on three strongly magnetic metals, the net moment's fall with pressure was within 12% of the measured one in two of them, but three times too small in YFe₂, and in 29 crystals whose d ln m/d ln V was 1 or more, another meta-GGA found no magnetic order in half, and typically differed by a factor of two in the rest."}, "notes": ["The remaining notes are on the crystal's structure and ground state.", "r²SCAN puts the magnetic metals Cr, Fe and Co too low in energy beside many of their compounds, so one that has been made can seem unstable, most of all where that element is among its competing phases.", "r²SCAN can give a metal moments that are too large, or that the real one lacks, and can choose the wrong order."], "structure": {"cell": {"a": 8.397, "b": 3.778, "c": 7.571, "beta": 116.82}, "sites": [["Co", "2a", 0, 0, 0], ["Rh", "4i", 0.2483, 0, 0.3729], ["Rh", "4i", 0.252, 0, 0.8777], ["Rh", "4i", 0.5, 0, 0.7534], ["Zn", "2c", 0, 0, 0.5]], "relaxed_in": "r²SCAN", "starting_structure": "a calculated one from the Alexandria database"}, "values": {"log_moment_slope_with_log_volume": 0.98, "hydrostatic_bulk_modulus_GPa": 242}, "ground_state": {"method": "r²SCAN", "program": "dft", "energy_above_hull_meV_per_atom": 26, "magnetic_order": "antiferromagnetic"}, "notes_on_the_results": {"notes": ["With 2% less and more volume (steps of 0.02 in ln V), and the shape and atoms relaxed, in the same magnetic order, the pressure changes by +5.09 and −4.59 GPa, which is a bulk modulus of 242 GPa. Each 1% of volume changes a by 0.33%, b by 0.33% and c by 0.34%, and the angles too.", "The integral of the spin density's size, which is 0.45 μB per atom, changes by −1.97% when squeezed and by +1.96% when stretched, so d ln m/d ln V is 0.98."]}, "run_times": {"this_property": ["r²SCAN relaxation in a fixed cell, 7 runs (16 atoms, 432 k-points, spin-polarised): from 25 s (1 step) to 70 s (3 steps) on 16 vCPUs (AMD EPYC), summing to 5.4 min."]}}